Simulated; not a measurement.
{"formula": "GaAl2N3", "space_group": "Cc", "property": "point defect", "of": {"defect": "N on Al's site", "site": ["Al", "4a", 0.4993, 0.0831, 0.4998]}, "method": {"name": "HSE06 supercell at one k-point, with the atoms held where r²SCAN left them after a search in PBEsol, and corrected for its size", "program": "VASP 6.6.1, with our DFT code for the band gap and the permittivities, and pydefect 0.10.1 for the correction"}, "notes": ["Only the nearest neighbours are listed, so longer bonds may be left out.", "The remaining notes are on the crystal's structure and ground state.", "The gap in r²SCAN is typically 20 to 30% too narrow, by our tests."], "caution": "Some of these results are doubtful; see the notes after them.", "values": {"host_band_gap_eV": 4.57, "stable_charges": [2, 1, 0, -1, -2], "further_charges_may_be_stable": true, "transition_levels": [{"charges": "+2/+1", "above_valence_band_eV": 1.28, "below_conduction_band_eV": 3.28}, {"charges": "+1/0", "above_valence_band_eV": 2.52, "below_conduction_band_eV": 2.05}, {"charges": "0/-1", "above_valence_band_eV": 2.55, "below_conduction_band_eV": 2.01}, {"charges": "-1/-2", "above_valence_band_eV": 4.09, "below_conduction_band_eV": 0.47}]}, "structure": {"cell": {"a": 5.403, "b": 9.359, "c": 5.404, "beta": 109.48}, "sites": [["Ga", "4a", 0, 0.0844, 0], ["Al", "4a", 0, 0.2512, 0.4998], ["Al", "4a", 0.4993, 0.0831, 0.4998], ["N", "4a", 0.3692, 0.4123, 0.118], ["N", "4a", 0.3716, 0.245, 0.6281], ["N", "4a", 0.3837, 0.083, 0.1286]], "relaxed_in": "r²SCAN", "starting_structure": "a calculated one from the Alexandria database"}, "ground_state": {"method": "r²SCAN", "program": "our DFT code", "energy_above_hull_meV_per_atom": 18, "magnetic_order": "none"}, "notes_on_the_results": {"notes": ["Charges from +2 to −2 were calculated, in a supercell of 96 atoms whose images lie 10.8 Å apart. There, at one mean-value k-point, away from Γ, VASP relaxed 17 defect structures with PBEsol, and then, with r²SCAN, the best at each charge that the defect held. A relaxation stops, often at its first step in the second functional, once it is predicted to gain under 4 meV more in the first or 8 meV in the second, and that gain is counted. One that runs out of steps may have up to 50 meV left. The size correction (after Kumagai and Oba) uses a static permittivity of 8.5 to 8.6 by axis. Of two sites it is on the one that is lowest at a charge of +2, by 0.04 eV in PBEsol. Its other charges were started only there, and on another site its levels may differ.", "VASP then ran HSE06 on five of the defect's structures and on the perfect cell, with the atoms held. Those are the states that were stable in r²SCAN or might become so, and the hybrid hasn't tested any other charge. The valence-band top is the perfect cell's highest level, moved by r²SCAN's step from its k-point to the true top, and the gap of 4.6 eV is HSE06's by our DFT code.", "As the Fermi level rises through the gap, the defect's charge seems to go from +2 to +1, then 0, then −1, then −2. (+2/+1) lies 1.28 eV above the valence-band top and 3.28 eV below the conduction-band bottom. (+1/0) lies 2.52 eV above the valence-band top and 2.05 eV below the conduction-band bottom. (0/−1) lies 2.55 eV above the valence-band top and 2.01 eV below the conduction-band bottom. (−1/−2) lies 4.09 eV above the valence-band top and 0.47 eV below the conduction-band bottom.", "Counting from the valence-band top, the study from r²SCAN's energies, in the same gap, has (+2/+1) at 1.19 eV; (+1/−1) at 2.54 eV; (−1/−2) at 4.21 eV.", "At a charge of +2, it has 4 N at 1.56 Å, where Al had 4 N at 1.89 Å. At a charge of +1, with one unpaired electron and 83% of the atoms' spin on two N, it has 3 N at 1.51 Å, where Al had 4 N at 1.89 Å (of which 1 N is now 2.39 Å away), and lies 0.3 Å off the site. At a charge of 0, it has 3 N at 1.55 Å, where Al had 4 N at 1.89 Å (of which 1 N is now 2.93 Å away), and lies 0.9 Å off the site. At a charge of −1, with one unpaired electron and 62% of the atoms' spin on one N, it has 2 N at 1.49 Å, where Al had 4 N at 1.89 Å (of which 2 N are now 2.41 to 3.05 Å away), and lies 1.0 Å off the site. At a charge of −2, it has 2 N at 1.54 Å, where Al had 4 N at 1.89 Å (of which 2 N are now 2.58 to 3.07 Å away), and lies 1.0 Å off the site.", "At a charge of −1, HSE06 leaves a force of 0.7 eV/Å, net of any in the perfect cell, on an atom, so that state might gain up to some tenths of an eV by relaxing.", "The study in r²SCAN has these doubts, which the hybrid hasn't tested. A separate search, for the crystal's doping limits, found this defect lower, with a formation energy at the valence-band top of 20.46 eV at a charge of −3, though perhaps on another site. So a stable charge or a level may be missing or wrong here.", "The charge 0 is stable by only 0.01 eV, which is within this method's error, so it may not be stable at all. HSE06 often makes so wide a gap too narrow, by a few tenths of an eV or, in the widest, by over 2 eV, so levels may lie further from one edge or both than is given, and one just inside the true gap may be missed.", "The remaining notes are on the crystal's structure and ground state.", "Another structure of this formula, one from the Materials Project in space group Cm, lies 12 meV per atom below the crystal."], "on_the_method": {"known_error": "This sort of defect wasn't checked systematically, but donors' levels deeper than 0.1 eV were 0.3 eV from measured ones on average, and anion vacancies' 0.5 eV."}}, "run_times": {"this_property": ["Our DFT code, r²SCAN single point (12 atoms, 80 k-points): 8 s on 4 vCPUs (AMD EPYC).", "Our DFT code, HSE06 single point with band energies (12 atoms, 36 k-points, bands at 1 k-point): 21 s on 16 vCPUs (AMD EPYC).", "Our DFT code, r²SCAN single point with band energies (12 atoms, 135 k-points, bands at 4 k-points): 12 s on 4 vCPUs (AMD EPYC).", "Our DFT code, r²SCAN DFPT Γ-point phonons, permittivity and Born charges with their ground state (12 atoms, 80 k-points, further k-points of its own for the field's response): 26 s on 16 vCPUs (AMD EPYC).", "pydefect, finite-size charge corrections, 21 runs: 2 to 3 s each on 4 vCPUs (AMD EPYC), summing to 53 s.", "Its runs, timed or not, include those on the perfect crystal, and the semilocal search for the defect's structures."]}}